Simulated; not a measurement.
{"material": "amorphous SiO₂/largely crystalline HfO₂ with an oxide layer of 75% Be and 25% Ce", "family": "dipole layers between amorphous silica and largely crystalline hafnia", "design": {"dopant": "Be", "codopant": "Ce", "share": 25}, "added_cations_1e14_per_cm2": {"Be": 5.44, "Ce": 1.81}, "method": "Learned potentials made this structure. NEP89 quenched the two films, and PET-MAD relaxed them, and then, with every mass set to 25 u, melted the middle of the stack at 5000 K, held it at 3200 K for 4.5 ps, cooled it to 1400 K in 9 ps and then to 100 K, and relaxed it. r²SCAN at 500 eV (PAW, Γ point, dipole correction) then relaxed it for up to 12 steps, towards 0.12 eV/Å. Atoms tagged 0 stayed where the potentials put them, and those tagged 2 moved as one body. The undoped stacks' and crystalline oxides' values were calculated beforehand in the DFT code, with the same PAW files. A threshold shift is the vacuum step of a blank, which is the same stack with a layer of HfO₂, less this stack's.", "check_against_measurements": "This method missed its check: for six elements, differences between mean shifts were 0.32 V off, where 0.25 was allowed and predicting no change gives 0.44. That supports a large change's direction, and not its size. The other quantities are unchecked. No measured shift was compared for Be. No measured shift was compared for Ce.", "limits": "There is no silicon channel, gate metal or fixed charge, and the layer was put at the interface by hand. The potentials have no explicit long-range electrostatics. PET-MAD's energies favour large dipoles more than r²SCAN's do, so it probably exaggerates differences between layers. The slab's free faces can set its gap. The melt's height is fixed by an assumed volume for each oxide, which the added thickness mostly repeats.", "note": "This is one small glass. Its step scatters from glass to glass by 0.6 to 1.2 V, depending on the layer, so only the mean of many is a prediction. A state's shares are as the DFT code divides it among the atoms, and another division would give other shares.", "zero_of_the_shifts": "The blank only adds HfO₂ to HfO₂, which should shift nothing, yet its vacuum step lies 0.26 ± 0.05 V from that of the stack with no layer, for an unknown cause. So the zero of these shifts is unsure by about that much, and those from the blank were mostly more negative than the measured ones. This layer's mean shift is negative from the blank and positive from the stack with no layer, so the calculation doesn't show which way it moves a threshold.", "threshold_shift_of_all_cells_V": {"mean": -0.1, "standard_error": 0.067, "cells": 124, "mean_from_the_stack_with_no_layer": 0.153}, "r2SCAN": {"vacuum_step_hafnia_less_silica_eV": -0.66, "slab_gap_eV": 1.521, "highest_filled_state_shares": {"O": 0.95, "Si": 0.0, "Hf": 0.05, "Ce": 0.0, "Be": 0.0}, "lowest_empty_state_shares": {"O": 0.04, "Si": 0.0, "Hf": 0.0, "Ce": 0.96, "Be": 0.0}, "threshold_shift_V": -0.338, "largest_force_left_eV_per_angstrom": 0.08, "dopants": {"Be": {"effective_coordination_number": 3.12, "oxygen_bond_angstrom": 1.559, "share_of_its_oxygens_on_Si": 0.25, "share_of_its_oxygens_on_Hf": 0.62}, "Ce": {"effective_coordination_number": 4.96, "oxygen_bond_angstrom": 2.231, "share_of_its_oxygens_on_Si": 0.33, "share_of_its_oxygens_on_Hf": 0.58}}, "Si_O_Si_bridges": 42, "oxygens_on_one_Si": 11, "O_O_bonds": 0}, "structure_from_the_learned_potentials": {"cell_angstrom": [10.5, 10.5, 28.0], "elements": "O O Si Si Si Si O Si O O O Si O O O O O O O O Si Si Si Si O O O O O O O Si O O O O O O Si O Si O O O Si Si Si Si O O Si Si Si O O O Si O O O O O O Si Si Si O O O O O O Hf O O O Hf O Hf O O Hf Hf O Hf O O O O Hf O Hf Hf O O O O O O O O O O O O O O O O Hf O O Hf Hf O Hf O O O O Hf Hf Hf O Hf Hf Hf Hf O O O O O O Hf O O O O Hf Hf O O Hf O Ce O O O O O Be O Be O Be O Be Ce Be O Be", "tags": "010000111110011101010010010000100010011011011011111011111011000100110000112111222221222122211122112221212111111212222112121212211211222112112121111111111111111111", "positions_angstrom": [[1.488, 1.186, 6.942], [3.831, 1.522, 9.911], [5.208, 3.607, 6.286], [2.001, 6.512, 8.507], [0.108, 1.765, 7.636], [2.524, 10.424, 6.716], [1.851, 2.848, 10.909], [9.682, 0.14, 12.538], [5.736, 10.239, 12.497], [6.876, 8.376, 18.04], [9.734, 3.149, 11.209], [10.142, 4.735, 7.936], [2.964, 9.984, 8.235], [6.822, 8.937, 10.491], [4.421, 9.552, 10.274], [9.078, 1.165, 13.651], [0.076, 7.246, 5.142], [0.432, 6.974, 14.528], [6.92, 10.474, 6.155], [5.711, 0.288, 19.227], [5.449, 0.636, 6.488], [6.545, 5.991, 6.428], [4.324, 4.982, 11.646], [3.738, 6.014, 6.151], [5.057, 3.62, 7.902], [6.717, 3.707, 9.775], [7.717, 6.801, 5.672], [5.443, 2.107, 5.809], [2.614, 6.814, 5.318], [1.752, 9.341, 5.784], [2.19, 7.091, 9.978], [5.653, 4.68, 8.966], [9.348, 0.839, 7.127], [1.266, 7.563, 7.511], [7.396, 1.135, 9.815], [9.539, 5.99, 7.116], [3.376, 6.123, 7.736], [5.453, 5.254, 12.766], [9.554, 4.78, 10.912], [9.103, 8.836, 6.257], [5.492, 9.055, 11.405], [0.186, 1.655, 9.246], [10.342, 3.314, 7.156], [0.451, 0.9, 11.833], [7.124, 2.463, 10.649], [9.23, 7.217, 6.072], [3.247, 2.124, 11.295], [5.805, 10.231, 14.136], [4.693, 5.295, 10.092], [9.244, 4.694, 9.299], [0.42, 2.121, 10.785], [4.172, 0.146, 9.114], [1.722, 6.546, 11.438], [8.38, 5.284, 11.837], [0.389, 5.644, 11.264], [1.565, 7.84, 12.38], [0.876, 8.324, 13.776], [7.96, 9.428, 8.352], [3.126, 1.067, 12.487], [8.91, 10.156, 11.157], [6.523, 4.466, 5.86], [3.907, 4.44, 5.723], [3.986, 0.092, 5.969], [7.839, 10.018, 9.927], [1.427, 7.761, 5.894], [8.323, 10.082, 6.925], [2.898, 5.601, 12.019], [4.234, 3.332, 11.794], [5.176, 6.732, 5.961], [1.083, 5.178, 8.547], [6.45, 5.825, 8.078], [5.37, 0.556, 8.108], [8.753, 9.349, 17.407], [3.615, 2.668, 14.687], [7.448, 4.222, 21.035], [2.167, 0.234, 19.24], [3.465, 8.56, 16.218], [4.721, 2.736, 18.36], [7.448, 8.003, 22.414], [0.453, 6.757, 20.833], [3.948, 4.228, 21.045], [5.699, 5.339, 21.318], [3.946, 8.006, 22.42], [6.82, 9.198, 14.741], [5.698, 0.095, 21.327], [0.448, 4.227, 21.044], [9.198, 1.457, 22.807], [4.428, 6.992, 15.737], [2.197, 1.462, 22.814], [3.948, 2.758, 22.438], [5.698, 1.459, 22.804], [0.288, 4.376, 18.485], [7.557, 6.614, 18.687], [0.246, 4.003, 16.357], [2.198, 9.154, 22.851], [2.198, 3.907, 22.858], [7.402, 6.803, 13.761], [3.474, 4.685, 16.721], [9.194, 3.903, 22.856], [0.451, 9.481, 21.034], [3.94, 1.509, 20.851], [8.817, 7.966, 15.86], [2.197, 6.712, 22.798], [5.215, 7.679, 12.135], [7.447, 1.505, 20.849], [7.841, 2.98, 16.335], [9.763, 1.019, 16.701], [5.713, 5.46, 19.094], [2.811, 1.107, 16.571], [9.503, 2.346, 15.253], [1.065, 2.051, 14.781], [3.936, 6.757, 20.834], [9.709, 6.06, 15.802], [0.45, 8.004, 22.419], [5.7, 9.15, 22.846], [2.198, 0.1, 21.332], [7.448, 9.477, 21.028], [4.574, 9.757, 17.378], [9.153, 5.308, 19.29], [3.946, 9.482, 21.035], [0.781, 7.76, 18.747], [0.448, 2.758, 22.439], [3.882, 0.89, 18.441], [9.199, 6.707, 22.786], [0.374, 1.021, 18.516], [9.198, 5.338, 21.318], [2.198, 5.344, 21.323], [3.998, 4.529, 18.661], [7.216, 0.214, 17.249], [5.701, 3.904, 22.857], [5.873, 4.63, 15.57], [0.335, 6.254, 17.488], [5.696, 6.71, 22.785], [0.45, 1.509, 20.852], [7.448, 2.756, 22.435], [9.614, 2.728, 18.747], [0.318, 9.488, 17.808], [9.197, 9.148, 22.844], [2.117, 5.19, 19.23], [2.693, 0.774, 14.396], [9.2, 0.094, 21.328], [6.147, 1.249, 14.595], [7.446, 6.751, 20.831], [2.208, 3.064, 16.204], [7.962, 5.649, 16.939], [7.568, 1.886, 18.432], [10.155, 9.31, 13.338], [2.485, 7.915, 17.792], [6.947, 2.505, 12.177], [1.888, 9.23, 14.723], [1.702, 2.771, 18.192], [8.234, 5.55, 13.325], [4.273, 9.975, 14.679], [7.36, 4.474, 16.098], [9.079, 0.23, 19.19], [4.632, 5.517, 15.919], [8.795, 4.672, 14.538], [6.053, 9.735, 17.983], [5.668, 3.129, 13.976], [6.057, 6.713, 12.955], [9.188, 7.88, 18.768], [7.668, 7.982, 14.741]]}, "structure_after_r2SCAN": {"cell_angstrom": [10.5, 10.5, 28.0], "elements": "O O Si Si Si Si O Si O O O Si O O O O O O O O Si Si Si Si O O O O O O O Si O O O O O O Si O Si O O O Si Si Si Si O O Si Si Si O O O Si O O O O O O Si Si Si O O O O O O Hf O O O Hf O Hf O O Hf Hf O Hf O O O O Hf O Hf Hf O O O O O O O O O O O O O O O O Hf O O Hf Hf O Hf O O O O Hf Hf Hf O Hf Hf Hf Hf O O O O O O Hf O O O O Hf Hf O O Hf O Ce O O O O O Be O Be O Be O Be Ce Be O Be", "tags": "010000111110011101010010010000100010011011011011111011111011000100110000112111222221222122211122112221212111111212222112121212211211222112112121111111111111111111", "positions_angstrom": [[1.488, 1.186, 6.942], [3.784, 1.541, 9.834], [5.208, 3.607, 6.286], [2.001, 6.512, 8.507], [0.108, 1.765, 7.636], [2.524, 10.424, 6.716], [1.769, 2.793, 10.92], [9.576, 0.014, 12.442], [5.741, 10.161, 12.446], [6.642, 8.203, 17.795], [9.662, 3.095, 11.2], [10.142, 4.735, 7.936], [2.964, 9.984, 8.235], [6.771, 8.841, 10.449], [4.396, 9.551, 10.261], [8.865, 1.017, 13.487], [0.076, 7.246, 5.142], [0.271, 6.784, 14.344], [6.92, 10.474, 6.155], [5.482, 0.1, 18.973], [5.449, 0.636, 6.488], [6.545, 5.991, 6.428], [4.244, 4.911, 11.611], [3.738, 6.014, 6.151], [5.057, 3.62, 7.902], [6.706, 3.672, 9.757], [7.717, 6.801, 5.672], [5.443, 2.107, 5.809], [2.614, 6.814, 5.318], [1.752, 9.341, 5.784], [2.171, 7.066, 9.981], [5.653, 4.68, 8.966], [9.348, 0.839, 7.127], [1.266, 7.563, 7.511], [7.318, 1.067, 9.864], [9.539, 5.99, 7.116], [3.376, 6.123, 7.736], [5.339, 5.172, 12.752], [9.486, 4.724, 10.868], [9.103, 8.836, 6.257], [5.445, 8.983, 11.366], [0.146, 1.62, 9.242], [10.342, 3.314, 7.156], [0.371, 0.815, 11.82], [7.057, 2.424, 10.648], [9.23, 7.217, 6.072], [3.178, 2.066, 11.232], [5.646, 10.082, 14.079], [4.665, 5.266, 10.082], [9.22, 4.636, 9.259], [0.345, 2.058, 10.79], [4.172, 0.146, 9.114], [1.653, 6.474, 11.402], [8.252, 5.231, 11.695], [0.309, 5.594, 11.232], [1.492, 7.778, 12.318], [0.701, 8.176, 13.677], [7.96, 9.428, 8.352], [3.089, 0.938, 12.349], [8.923, 10.018, 11.027], [6.523, 4.466, 5.86], [3.907, 4.44, 5.723], [3.986, 0.092, 5.969], [7.774, 9.948, 9.901], [1.427, 7.761, 5.894], [8.323, 10.082, 6.925], [2.804, 5.499, 11.978], [4.163, 3.266, 11.736], [5.176, 6.732, 5.961], [1.083, 5.178, 8.547], [6.45, 5.825, 8.078], [5.37, 0.556, 8.108], [8.515, 9.179, 17.179], [3.403, 2.515, 14.497], [7.206, 3.992, 20.764], [1.937, 0.016, 18.971], [3.254, 8.36, 15.991], [4.458, 2.551, 18.103], [7.207, 7.773, 22.143], [0.211, 6.526, 20.561], [3.706, 3.998, 20.773], [5.457, 5.109, 21.047], [3.704, 7.776, 22.149], [6.628, 9.021, 14.697], [5.457, -0.135, 21.056], [0.206, 3.997, 20.773], [8.956, 1.227, 22.536], [4.194, 6.808, 15.417], [1.955, 1.232, 22.543], [3.706, 2.528, 22.167], [5.456, 1.229, 22.533], [0.049, 4.186, 18.274], [7.324, 6.443, 18.439], [0.01, 3.834, 16.126], [1.956, 8.924, 22.58], [1.956, 3.677, 22.586], [7.269, 6.674, 13.653], [3.223, 4.536, 16.479], [8.953, 3.672, 22.585], [0.209, 9.251, 20.763], [3.699, 1.279, 20.58], [8.692, 7.798, 15.669], [1.955, 6.482, 22.526], [5.096, 7.622, 12.093], [7.205, 1.274, 20.578], [7.605, 2.832, 16.128], [9.535, 0.866, 16.466], [5.5, 5.256, 18.819], [2.624, 0.942, 16.325], [9.296, 2.23, 15.057], [0.856, 1.882, 14.565], [3.694, 6.527, 20.563], [9.515, 5.868, 15.595], [0.208, 7.774, 22.148], [5.458, 8.92, 22.575], [1.956, -0.13, 21.061], [7.206, 9.247, 20.757], [4.35, 9.553, 17.145], [8.891, 5.093, 19.028], [3.704, 9.252, 20.763], [0.54, 7.599, 18.517], [0.206, 2.527, 22.168], [3.654, 0.689, 18.201], [8.957, 6.477, 22.515], [0.144, 0.823, 18.267], [8.956, 5.108, 21.047], [1.956, 5.114, 21.052], [3.777, 4.351, 18.413], [6.984, 0.052, 17.02], [5.459, 3.674, 22.586], [5.646, 4.478, 15.447], [0.097, 6.06, 17.291], [5.454, 6.48, 22.514], [0.208, 1.279, 20.58], [7.206, 2.525, 22.164], [9.375, 2.534, 18.513], [0.084, 9.308, 17.554], [8.955, 8.918, 22.573], [1.89, 4.954, 18.975], [2.489, 0.596, 14.215], [8.958, -0.136, 21.056], [5.924, 1.086, 14.611], [7.204, 6.521, 20.559], [1.977, 2.906, 15.975], [7.757, 5.508, 16.694], [7.342, 1.712, 18.21], [10.0, 9.173, 13.24], [2.236, 7.701, 17.53], [6.85, 2.48, 12.171], [1.679, 9.08, 14.642], [1.439, 2.553, 17.927], [8.026, 5.396, 13.176], [4.074, 9.788, 14.462], [7.139, 4.322, 15.924], [8.833, 0.034, 18.932], [4.379, 5.352, 15.699], [8.594, 4.466, 14.326], [5.829, 9.564, 17.732], [5.473, 2.949, 13.914], [5.888, 6.635, 12.939], [8.958, 7.702, 18.543], [7.52, 7.835, 14.623]]}, "run_times": ["melt and quench of 2 cells with the learned potential PET-MAD, 64 runs (162 atoms): 1,854 to 4,591 s each on 4 vCPUs (AMD EPYC, Intel Xeon).", "r²SCAN relaxation, 128 runs (162 atoms): 320 to 6,192 s each on 16 vCPUs (AMD EPYC, Intel Xeon).", "HSE06 single point, 4 runs (162 atoms): 455 to 1,738 s each on 16 vCPUs (AMD EPYC, Intel Xeon)."]}